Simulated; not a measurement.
{"formula": "Zr2AuIn", "space_group": "I4/mmm", "property": "relaxed structure and formation energy", "method": {"name": "r²SCAN", "program": "our DFT code", "known_error": "On alloys and other crystals with few anions or none in our tests, it missed measured formation enthalpies by 0.05 eV per atom and volumes by 1.5% on average. Its competing phases and elements may have used any of our builds. Put on one zero, their energies agreed within 0.13 meV per atom in nine of ten, but about one magnetic run in fifty ended in another state."}, "notes": ["A learned potential took the relaxation's first steps, and DFT finished it. No distortion of lower symmetry was looked for, except any that an order of spins or orbitals brings, so the crystal may be unstable against one.", "The values with spin–orbit coupling rest on a further run, with no atom moved and the spins started along c. All the others leave it out. In our tests on six compounds, our DFT code and VASP differed by 0.01 eV per atom on average in the coupling's effect on the formation energy.", "The hull is built from a list of measured and predicted phases of these elements, in the same method. Most of those were relaxed by a learned potential and then loosely by DFT, which in a few left the potential's cell as it was.", "In our tests the cohesive energies of 22 transition metals missed by 0.4 eV per atom on average, and a compound carries its elements' errors in proportion.", "The states at the Fermi level are averaged over about 0.1 eV.", "The formation energy is relative to ω-Zr (lower in r²SCAN than its usual form), fcc Au and tetragonal In."], "caution": "Some of these results are doubtful; see the notes after them.", "values": {"formation_energy_eV_per_atom": -0.474, "energy_above_hull_meV_per_atom": 43, "cohesive_energy_eV_per_atom": 4.77, "band_gap_eV": 0.0, "states_at_fermi_level_per_eV_per_atom": 0.72, "unenhanced_sommerfeld_coefficient_mJ_per_K2_per_mol_of_atoms": 1.7, "density_g_per_cm3": 9.95, "volume_Å3_per_atom": 20.63, "magnetic_order": "antiferromagnetic", "kind_of_order_is_decided_in_this_method": true, "net_moment_μB_per_formula_unit": 0.0, "formation_energy_with_spin_orbit_eV_per_atom": -0.496, "band_gap_with_spin_orbit_eV": 0.0, "states_at_fermi_level_with_spin_orbit_per_eV_per_atom": 0.71, "dimensions_of_bonding": 3, "is_polar": false, "nearest_neighbours_Å": {"Zr–Au": 3.07, "Zr–In": 3.07}, "neighbours": {"Zr": "4 Au at 3.07 Å, 4 In at 3.07 Å and 4 Zr at 3.09 Å [cuboctahedron]", "Au": "8 Zr at 3.07 Å and 4 In at 3.09 Å [cuboctahedron]", "In": "8 Zr at 3.07 Å and 4 Au at 3.09 Å [cuboctahedron]"}, "lowest_mixture_of_other_formulas": [{"formula": "Zr2Au2In", "space_group": "P4_2/mnm", "share_of_atoms": 0.5, "formation_energy_eV_per_atom": -0.615, "structure_is_from": "the Materials Project"}, {"formula": "Zr5In3", "space_group": "I4/mcm", "share_of_atoms": 0.4, "formation_energy_eV_per_atom": -0.375, "structure_is_by_analogy": true}, {"formula": "ZrAu", "space_group": "P4/nmm", "share_of_atoms": 0.1, "formation_energy_eV_per_atom": -0.599, "structure_is_by_analogy": true}], "energy_above_that_mixture_meV_per_atom": 43}, "structure": {"cell": {"a": 4.375, "c": 8.621}, "sites": [["Zr", "4d", 0, 0.5, 0.25], ["Au", "2a", 0, 0, 0], ["In", "2b", 0, 0, 0.5]], "relaxed_in": "r²SCAN", "before_relaxation": {"source": "a calculated one from the Alexandria database", "space_group": "I4/mmm", "cell": {"a": 4.403, "c": 8.62}, "sites": [["Zr", "4d", 0, 0.5, 0.25], ["Au", "2a", 0, 0, 0], ["In", "2b", 0, 0, 0.5]]}}, "notes_on_the_results": {"notes": ["Another structure of this formula, one from Alexandria in space group P4/mmm, lies 18 meV per atom below the crystal. That structure has a formation energy of −0.493 eV per atom and 20.7 Å³ per atom, and is listed with 4 atoms in its primitive cell. On its own mesh of k-points, that structure's gap is zero in r²SCAN.", "Only some starts reach its moments, and DFT often gives such a metal moments that the real one lacks, so this one's may not be real.", "In its magnetic order, a distortion shifts atoms by up to 0.01 Å, which is averaged out in the structure that is given."]}, "run_times": {"relaxation_and_ground_state": ["The learned potential PET-MAD, first guess at the structure, which DFT may not use (4 atoms): 39 s on 4 vCPUs (AMD EPYC).", "Our DFT code, r²SCAN single point, 12 runs: from 6 s (4 atoms, 8×8×8 k-mesh, light settings) to 26 s (8 atoms, 216 k-points, spin-polarised, light settings) on 4 vCPUs (Intel Xeon), summing to 2.8 min.", "Our DFT code, r²SCAN single point, 3 runs (8 atoms, spin-polarised): from 5 s (256 k-points, light settings) to 34 s (1,600 k-points) on 16 vCPUs (AMD EPYC), summing to 45 s.", "Our DFT code, r²SCAN relaxation, 4 runs (4 atoms, 432 k-points, spin-polarised): from 15 s (2 steps) to 34 s (5 steps) on 4 vCPUs (Intel Xeon), summing to 1.7 min.", "Our DFT code, r²SCAN relaxation, 5 runs: from 7 s (8 atoms, 216 k-points, spin-polarised, 2 steps) to 38 s (8 atoms, 240 k-points, spin-polarised, 4 steps) on 16 vCPUs, summing to 75 s.", "Our DFT code, r²SCAN single point (8 atoms, 196 k-points, spin-polarised, light settings): 30 s on 4 vCPUs (Intel Xeon).", "Our DFT code, r²SCAN single point with band energies (8 atoms, 1,600 k-points, bands at 377 k-points, spin-polarised): 2.3 min on 16 vCPUs (Intel Xeon).", "Our DFT code, r²SCAN single point with density of states (8 atoms, 135 k-points, 1,080-point k-mesh for the density of states, spin-polarised): 32 s on 16 vCPUs (Intel Xeon).", "Our DFT code, r²SCAN+SOC single point with density of states (8 atoms, 135 k-points, 1,080-point k-mesh for the density of states): 78 s on 16 vCPUs (Intel Xeon).", "Together these used 2.0 vCPU-hours."]}}